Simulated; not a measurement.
{"formula": "Ti2IrIn", "space_group": "P4/mmm", "property": "altermagnetism and spin splitting", "method": {"name": "r²SCAN", "program": "dft", "known_error": "Its classing of a given order agreed with a second analysis for all 137 antiferromagnets in our tests, so it is as sure as the calculated order and structure."}, "notes": ["The values leave out spin–orbit coupling.", "The remaining notes are on the crystal's structure and ground state.", "r²SCAN can give a metal moments that are too large, or that the real one lacks, and can choose the wrong order."], "values": {"is_altermagnet": false, "largest_spin_moment_within_a_sphere_μB": 0.56}, "structure": {"cell": {"a": 2.916, "c": 8.041}, "sites": [["Ti", "2g", 0, 0, 0.2143], ["Ir", "1c", 0.5, 0.5, 0], ["In", "1d", 0.5, 0.5, 0.5]], "relaxed_in": "r²SCAN", "starting_structure": "a calculated one from the Alexandria database"}, "ground_state": {"method": "r²SCAN", "program": "dft", "energy_above_hull_meV_per_atom": 25, "magnetic_order": "antiferromagnetic"}, "notes_on_the_results": {"notes": ["In the calculated order, spins are parallel out to 2.92 Å, and opposed in all of the Ti–Ti pairs at 3.45 Å and in none at 4.12 Å. The real crystal's pattern can be another.", "It isn't an altermagnet, since an inversion takes one spin's atoms to the other's, which makes the two spins' bands the same at every k-point. None of the orders that were searched is one."]}}